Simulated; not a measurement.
{"formula": "Be3AlH9", "space_group": "Cc", "property": "effective masses", "method": {"name": "r²SCAN without spin–orbit coupling or phonons, as the bare bands' conductivity masses, averaged over each edge's carriers at 300 K", "program": "The DFT code and BoltzTraP2 26.3.1", "known_error": "In our tests against HSE06 with spin–orbit coupling, r²SCAN's mean masses were 8% off for the electrons of 12 semiconductors and 13% off for the holes of nine, which were mostly too light."}, "notes": ["A carrier's mass is the harmonic mean over directions.", "The distance to the next band is the least at one k-point, among the states within 0.1 eV of the edge.", "Coordinates of k are in the reciprocal axes of the conventional cell.", "The remaining notes are on the crystal's structure and ground state.", "The gap in r²SCAN is typically 20 to 30% too narrow, by our tests."], "structure": {"cell": {"a": 11.577, "b": 5.717, "c": 8.317, "beta": 127}, "sites": [["Be", "4a", 0, 0.063, 0], ["Be", "4a", 0.0967, 0.3827, 0.9058], ["Be", "4a", 0.3837, 0.0873, 0.5691], ["Al", "4a", 0.237, 0.264, 0.732], ["H", "4a", 0.0848, 0.1104, 0.6462], ["H", "4a", 0.0927, 0.1495, 0.9571], ["H", "4a", 0.1219, 0.4643, 0.5572], ["H", "4a", 0.2173, 0.3921, 0.9006], ["H", "4a", 0.2624, 0.1583, 0.5627], ["H", "4a", 0.3355, 0.0339, 0.8881], ["H", "4a", 0.379, 0.4518, 0.8235], ["H", "4a", 0.4591, 0.0811, 0.2225], ["H", "4a", 0.468, 0.2891, 0.606]], "relaxed_in": "r²SCAN", "starting_structure": "a calculated one from the Alexandria database"}, "values": {"electron_mass_mₑ": 0.56, "electron_masses_by_direction_mₑ": {"along b": 0.38, "normal to the ab plane": 0.51, "along a": 1.2}, "electron_density_of_states_mass_mₑ": 0.62, "effective_density_of_conduction_states_at_300_K_per_cm3": 1.2e+19, "conduction_bottom_at": "zone-boundary point k = (1, 0, 0)", "distance_to_the_next_conduction_band_eV": 0.71, "hole_mass_mₑ": 2.1, "hole_masses_by_direction_mₑ": {"at 17° from the normal to the bc plane": 1.4, "along b": 2.3, "at 17° from c": 3.3}, "hole_density_of_states_mass_mₑ": 3.4, "effective_density_of_valence_states_at_300_K_per_cm3": 1.6e+20, "valence_top_at": "Γ", "distance_to_the_next_valence_band_eV": 0.09}, "ground_state": {"method": "r²SCAN", "program": "dft", "energy_above_hull_meV_per_atom": 30, "magnetic_order": "none"}, "run_times": {"this_property": ["r²SCAN single point with band energies, 5 runs (26 atoms, 45 k-points): from 11 s (bands at 261 k-points) to 17 s (bands at 320 k-points) on 16 vCPUs (Intel Xeon), summing to 69 s.", "BoltzTraP2, band interpolation and Boltzmann transport (26 atoms, 4 bands, 586 irreducible k-points): 6 s on 4 vCPUs (AMD EPYC).", "Together these used 19 vCPU-minutes."]}}